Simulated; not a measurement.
{"material": "amorphous SiO₂/largely crystalline HfO₂ with an oxide layer of 50% In and 50% Na", "family": "dipole layers between amorphous silica and largely crystalline hafnia", "design": {"dopant": "Na", "codopant": "In", "share": 50}, "added_cations_1e14_per_cm2": {"In": 3.63, "Na": 3.63}, "method": "Learned potentials made this structure. NEP89 quenched the two films, and PET-MAD relaxed them, and then, with every mass set to 25 u, melted the middle of the stack at 5000 K, held it at 3200 K for 4.5 ps, cooled it to 1400 K in 9 ps and then to 100 K, and relaxed it. r²SCAN at 500 eV (PAW, Γ point, dipole correction) then relaxed it for up to 12 steps, towards 0.12 eV/Å. Atoms tagged 0 stayed where the potentials put them, and those tagged 2 moved as one body. The undoped stacks' and crystalline oxides' values were calculated beforehand in the DFT code, with the same PAW files. A threshold shift is the vacuum step of a blank, which is the same stack with a layer of HfO₂, less this stack's.", "check_against_measurements": "This method missed its check: for six elements, differences between mean shifts were 0.32 V off, where 0.25 was allowed and predicting no change gives 0.44. That supports a large change's direction, and not its size. The other quantities are unchecked. No measured shift was compared for In. No measured shift was compared for Na.", "limits": "There is no silicon channel, gate metal or fixed charge, and the layer was put at the interface by hand. The potentials have no explicit long-range electrostatics. PET-MAD's energies favour large dipoles more than r²SCAN's do, so it probably exaggerates differences between layers. The slab's free faces can set its gap. The melt's height is fixed by an assumed volume for each oxide, which the added thickness mostly repeats.", "note": "This is one small glass. Its step scatters from glass to glass by 0.6 to 1.2 V, depending on the layer, so only the mean of many is a prediction. A state's shares are as the DFT code divides it among the atoms, and another division would give other shares.", "zero_of_the_shifts": "The blank only adds HfO₂ to HfO₂, which should shift nothing, yet its vacuum step lies 0.26 ± 0.05 V from that of the stack with no layer, for an unknown cause. So the zero of these shifts is unsure by about that much, and those from the blank were mostly more negative than the measured ones.", "threshold_shift_of_all_cells_V": {"mean": -0.918, "standard_error": 0.085, "cells": 128, "mean_from_the_stack_with_no_layer": -0.653}, "r2SCAN": {"vacuum_step_hafnia_less_silica_eV": 0.747, "slab_gap_eV": 2.912, "highest_filled_state_shares": {"Si": 0.0, "O": 0.95, "Hf": 0.05, "In": 0.0, "Na": 0.0}, "lowest_empty_state_shares": {"Si": 0.05, "O": 0.53, "Hf": 0.04, "In": 0.32, "Na": 0.07}, "threshold_shift_V": -2.014, "largest_force_left_eV_per_angstrom": 0.233, "dopants": {"In": {"effective_coordination_number": 4.38, "oxygen_bond_angstrom": 2.092, "share_of_its_oxygens_on_Si": 0.6, "share_of_its_oxygens_on_Hf": 0.53}, "Na": {"effective_coordination_number": 4.02, "oxygen_bond_angstrom": 2.434, "share_of_its_oxygens_on_Si": 0.61, "share_of_its_oxygens_on_Hf": 0.5}}, "Si_O_Si_bridges": 42, "oxygens_on_one_Si": 12, "O_O_bonds": 0}, "structure_from_the_learned_potentials": {"cell_angstrom": [10.5, 10.5, 29.0], "elements": "Si O Si O O O O O O Si O O Si O O O Si O O O Si O O O Si O O O O O Si O Si Si Si Si Si Si O O O O O Si Si O O O Si O O Si O Si Si O O Si O Si O O O O Si O O O O O Si O O O O Hf O O O O Hf O O Hf O Hf Hf O O O O O Hf O Hf O Hf O Hf Hf Hf O Hf O Hf O Hf O Hf O O Hf O O Hf O Hf O O O O O O Hf Hf Hf Hf O O O O Hf O O O O O O O O O Hf O O In O O O In Na Na Na Na In O O O O In O", "tags": "1101011001111011100000001111101011110001110010010010100110011011100100011222211212221212111121121112121222112221121122111211122112222222111122121111111111111111", "positions_angstrom": [[8.11, 6.233, 12.254], [0.667, 1.699, 15.048], [9.562, 9.841, 6.729], [0.105, 8.554, 12.408], [8.583, 8.67, 6.121], [3.212, 1.083, 14.497], [1.46, 1.38, 12.418], [3.155, 3.699, 8.284], [9.185, 4.072, 6.024], [3.836, 5.851, 11.706], [3.586, 2.451, 11.207], [2.326, 0.562, 9.993], [7.894, 8.054, 9.898], [2.905, 9.26, 8.017], [3.975, 9.142, 10.52], [5.908, 3.301, 10.263], [2.699, 9.537, 9.626], [1.441, 1.63, 7.72], [7.373, 2.01, 6.204], [2.531, 6.176, 7.734], [7.741, 3.559, 6.655], [5.068, 5.57, 8.014], [2.299, 7.861, 5.794], [6.284, 1.317, 8.475], [2.13, 1.8, 11.0], [1.299, 2.904, 10.047], [9.528, 7.956, 9.943], [4.701, 4.528, 12.3], [7.924, 0.451, 12.553], [8.574, 0.166, 7.746], [6.363, 0.554, 13.103], [7.752, 3.458, 8.311], [4.298, 8.755, 12.094], [6.975, 2.482, 9.377], [5.009, 3.049, 11.608], [8.347, 0.288, 10.99], [7.122, 0.737, 7.219], [2.515, 6.272, 6.116], [0.587, 4.054, 7.74], [3.066, 8.806, 13.106], [8.065, 1.739, 10.315], [3.511, 5.584, 10.132], [2.121, 0.061, 5.816], [1.067, 1.28, 6.151], [8.401, 7.452, 14.841], [4.037, 5.784, 5.64], [10.129, 0.573, 5.816], [1.431, 8.652, 10.103], [3.575, 5.255, 8.568], [0.416, 9.106, 7.241], [7.362, 4.996, 13.009], [7.108, 8.424, 6.82], [8.036, 7.546, 13.235], [5.492, 5.781, 6.454], [1.964, 9.177, 6.691], [7.476, 6.753, 10.804], [5.491, 9.788, 12.557], [1.657, 3.068, 8.456], [7.347, 8.009, 8.38], [1.898, 1.845, 13.991], [9.651, 5.698, 12.034], [6.373, 9.893, 6.661], [4.761, 7.166, 11.909], [2.46, 5.82, 12.533], [0.034, 8.905, 10.855], [0.985, 2.749, 5.442], [1.237, 5.369, 5.568], [7.473, 9.525, 10.443], [6.233, 7.219, 6.188], [6.572, 4.59, 6.127], [0.334, 4.105, 6.139], [9.827, 6.713, 14.896], [4.093, 1.798, 19.903], [2.369, 8.231, 21.738], [0.606, 3.298, 23.553], [4.118, 7.118, 22.024], [5.864, 5.711, 21.539], [2.276, 2.028, 17.752], [4.14, 6.948, 19.928], [7.622, 0.491, 23.49], [5.566, 0.434, 19.361], [4.114, 3.302, 23.551], [0.613, 0.489, 23.496], [4.112, 1.867, 22.026], [6.514, 9.87, 18.019], [0.618, 7.115, 22.031], [9.319, 5.847, 19.345], [7.61, 3.3, 23.549], [9.436, 1.892, 17.662], [8.329, 8.835, 15.668], [9.259, 9.649, 18.403], [4.317, 6.461, 14.638], [9.361, 4.45, 23.126], [7.435, 1.462, 19.807], [6.017, 5.894, 19.364], [2.357, 0.454, 21.541], [9.28, 0.796, 19.336], [0.588, 1.562, 19.92], [3.027, 4.895, 14.665], [2.36, 4.45, 23.126], [2.399, 0.761, 19.399], [5.862, 2.982, 21.731], [0.174, 8.725, 17.387], [4.111, 5.741, 23.492], [0.608, 1.864, 22.024], [4.124, 8.55, 23.553], [6.42, 8.45, 16.714], [0.669, 7.1, 19.929], [5.863, 4.451, 23.12], [7.618, 8.55, 23.551], [5.869, 8.234, 21.729], [2.478, 7.857, 19.327], [7.718, 4.751, 18.939], [9.361, 5.71, 21.545], [0.462, 2.802, 16.889], [9.662, 6.939, 17.587], [9.371, 9.703, 23.122], [9.372, 8.232, 21.737], [4.87, 4.375, 18.65], [10.197, 4.167, 15.65], [6.465, 0.645, 14.684], [0.623, 8.547, 23.558], [5.803, 7.024, 17.792], [3.921, 3.333, 17.41], [0.479, 5.762, 16.553], [7.614, 1.866, 22.02], [5.871, 9.7, 23.121], [7.708, 7.03, 19.953], [0.126, 4.552, 18.204], [5.866, 0.458, 21.539], [7.609, 5.743, 23.498], [7.618, 7.117, 22.025], [4.115, 0.491, 23.494], [2.359, 2.978, 21.741], [9.367, 0.457, 21.534], [2.354, 5.706, 21.543], [1.865, 7.272, 17.512], [3.871, 9.739, 19.341], [2.278, 4.368, 16.507], [2.172, 3.413, 13.713], [0.612, 5.739, 23.503], [2.37, 9.7, 23.126], [4.646, 9.092, 15.948], [9.36, 2.985, 21.732], [2.904, 8.271, 15.126], [1.732, 6.433, 14.948], [5.125, 1.658, 17.49], [4.723, 3.913, 15.552], [0.646, 6.75, 13.15], [10.101, 5.306, 9.817], [10.021, 10.189, 14.266], [7.323, 2.889, 17.9], [9.426, 3.731, 13.626], [6.004, 5.341, 14.518], [1.057, 9.17, 15.689], [5.79, 2.006, 12.547], [7.186, 6.643, 15.566], [9.91, 10.424, 10.779], [4.734, 0.659, 15.731], [1.422, 9.598, 18.735]]}, "structure_after_r2SCAN": {"cell_angstrom": [10.5, 10.5, 29.0], "elements": "Si O Si O O O O O O Si O O Si O O O Si O O O Si O O O Si O O O O O Si O Si Si Si Si Si Si O O O O O Si Si O O O Si O O Si O Si Si O O Si O Si O O O O Si O O O O O Si O O O O Hf O O O O Hf O O Hf O Hf Hf O O O O O Hf O Hf O Hf O Hf Hf Hf O Hf O Hf O Hf O Hf O O Hf O O Hf O Hf O O O O O O Hf Hf Hf Hf O O O O Hf O O O O O O O O O Hf O O In O O O In Na Na Na Na In O O O O In O", "tags": "1101011001111011100000001111101011110001110010010010100110011011100100011222211212221212111121121112121222112221121122111211122112222222111122121111111111111111", "positions_angstrom": [[8.29, 6.266, 12.198], [0.569, 2.076, 14.89], [9.562, 9.841, 6.729], [0.116, 8.73, 12.355], [8.583, 8.67, 6.121], [2.954, 0.825, 14.533], [1.443, 1.636, 12.422], [3.155, 3.699, 8.284], [9.185, 4.072, 6.024], [3.881, 5.868, 11.688], [3.6, 2.455, 11.115], [2.235, 0.565, 10.027], [7.944, 8.058, 9.879], [2.905, 9.26, 8.017], [4.06, 9.286, 10.423], [5.888, 3.315, 10.171], [2.716, 9.579, 9.618], [1.441, 1.63, 7.72], [7.373, 2.01, 6.204], [2.531, 6.176, 7.734], [7.741, 3.559, 6.655], [5.068, 5.57, 8.014], [2.299, 7.861, 5.794], [6.284, 1.317, 8.475], [2.122, 1.861, 10.98], [1.294, 2.941, 10.031], [9.584, 8.054, 9.866], [4.799, 4.562, 12.128], [7.939, 0.465, 12.516], [8.574, 0.166, 7.746], [6.369, 0.583, 13.04], [7.752, 3.458, 8.311], [4.323, 8.802, 11.985], [6.98, 2.49, 9.358], [5.013, 3.072, 11.52], [8.365, 0.311, 10.951], [7.122, 0.737, 7.219], [2.515, 6.272, 6.116], [0.587, 4.054, 7.74], [3.015, 8.862, 12.895], [8.055, 1.757, 10.302], [3.416, 5.61, 10.113], [2.121, 0.061, 5.816], [1.067, 1.28, 6.151], [8.483, 7.637, 14.74], [4.037, 5.784, 5.64], [10.129, 0.573, 5.816], [1.476, 8.638, 10.089], [3.575, 5.255, 8.568], [0.416, 9.106, 7.241], [7.626, 4.988, 12.962], [7.108, 8.424, 6.82], [8.098, 7.593, 13.136], [5.492, 5.781, 6.454], [1.964, 9.177, 6.691], [7.586, 6.746, 10.762], [5.516, 9.791, 12.533], [1.657, 3.068, 8.456], [7.347, 8.009, 8.38], [1.914, 1.975, 14.008], [9.867, 5.877, 11.961], [6.373, 9.893, 6.661], [4.738, 7.236, 11.7], [2.486, 5.767, 12.502], [0.063, 9.012, 10.8], [0.985, 2.749, 5.442], [1.237, 5.369, 5.568], [7.514, 9.532, 10.419], [6.233, 7.219, 6.188], [6.572, 4.59, 6.127], [0.334, 4.105, 6.139], [9.998, 7.089, 14.8], [4.058, 2.331, 19.541], [2.346, 8.804, 21.44], [0.583, 3.871, 23.255], [4.095, 7.69, 21.726], [5.841, 6.284, 21.241], [2.3, 2.393, 17.415], [4.152, 7.495, 19.629], [7.6, 1.064, 23.192], [5.57, 0.846, 19.089], [4.091, 3.875, 23.253], [0.59, 1.062, 23.198], [4.089, 2.44, 21.728], [6.384, 10.069, 17.854], [0.595, 7.688, 21.733], [9.29, 6.35, 19.095], [7.587, 3.874, 23.251], [9.398, 2.499, 17.351], [8.235, 9.085, 15.418], [9.123, 10.261, 18.114], [4.604, 6.378, 14.2], [9.338, 5.023, 22.828], [7.395, 1.974, 19.488], [6.016, 6.409, 19.098], [2.334, 1.027, 21.243], [9.25, 1.412, 19.036], [0.574, 2.185, 19.601], [3.17, 5.169, 14.672], [2.337, 5.022, 22.828], [2.343, 1.258, 19.142], [5.839, 3.555, 21.433], [0.036, 9.224, 17.273], [4.088, 6.314, 23.194], [0.585, 2.437, 21.726], [4.102, 9.123, 23.255], [6.333, 8.771, 16.428], [0.635, 7.678, 19.628], [5.84, 5.024, 22.822], [7.595, 9.123, 23.253], [5.846, 8.807, 21.431], [2.492, 8.426, 19.088], [7.741, 5.25, 18.7], [9.338, 6.283, 21.247], [0.554, 3.309, 16.716], [9.686, 7.394, 17.36], [9.348, 10.276, 22.824], [9.349, 8.805, 21.44], [5.068, 4.731, 18.626], [10.844, 4.674, 15.279], [6.444, 0.768, 14.614], [0.6, 9.12, 23.26], [5.673, 7.293, 17.394], [4.017, 3.698, 17.471], [0.714, 6.31, 16.444], [7.591, 2.439, 21.722], [5.848, 10.272, 22.823], [7.695, 7.579, 19.63], [0.144, 5.018, 17.933], [5.843, 1.031, 21.241], [7.586, 6.316, 23.2], [7.595, 7.69, 21.727], [4.092, 1.064, 23.196], [2.336, 3.551, 21.443], [9.344, 1.03, 21.236], [2.332, 6.279, 21.245], [1.902, 7.875, 17.268], [3.798, 10.241, 19.113], [2.573, 4.952, 16.629], [2.736, 3.345, 13.937], [0.589, 6.312, 23.205], [2.347, 10.273, 22.828], [4.561, 9.428, 15.73], [9.337, 3.558, 21.435], [2.662, 9.022, 14.961], [2.034, 6.918, 14.837], [5.224, 1.979, 17.314], [4.903, 4.072, 15.611], [0.828, 6.982, 13.112], [10.924, 5.948, 9.888], [9.694, 10.572, 14.208], [7.236, 3.438, 17.644], [9.778, 3.88, 13.469], [6.272, 5.333, 14.517], [0.768, 9.647, 15.518], [5.777, 1.999, 12.44], [7.375, 6.74, 15.516], [9.936, 10.522, 10.675], [4.692, 1.044, 15.593], [1.324, 10.139, 18.543]]}, "run_times": ["melt and quench of 2 cells with the learned potential PET-MAD, 64 runs (160 atoms): 1,886 to 6,805 s each on 4 vCPUs (AMD EPYC, Intel Xeon).", "r²SCAN relaxation, 128 runs (160 atoms): 115 to 591 s each on 16 vCPUs (AMD EPYC, Intel Xeon).", "HSE06 single point, 4 runs (160 atoms): 429 to 851 s each on 16 vCPUs (AMD EPYC, Intel Xeon)."]}